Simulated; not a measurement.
{"reaction": "[Hf(OH)₂(H₂O)₆]²⁺ + C₅H₈O₂ ⇌ [Hf(C₅H₇O₂)(OH)(H₂O)₄]²⁺ + 3 H₂O", "what": "Exchange of hydroxide, oxide or water for C₅H₈O₂, to give Hf(IV) with 1 × acetylacetonate, at a net charge of +2", "ligand": {"name": "acetylacetonate", "as_a_neutral_molecule": "C₅H₈O₂", "SMILES_without_its_movable_protons,_and_with_its_donors_numbered": "CC(=[O:1])[CH-:3]C(C)=[O:2]"}, "about": "An equilibrium in water at 25 °C and infinite dilution, of the sort that decides what wet etches, cleans and polishes dissolve and keep in solution. A complex here has one central atom, and is given in its lowest form found, with whatever number of bound waters that has. Ions and ligands are crossed to fill series, so many of these species would really precipitate, polymerise or react further, or form too slowly to be seen, and none of that is considered.", "series": ["Exchange of hydroxide, oxide or water for C₅H₈O₂, to give M(IV) with 1 × acetylacetonate, at a net charge of +2", "Exchange of hydroxide, oxide or water for L, with a charge of 0, to give Hf(IV) with 1 × L, at a net charge of +2", "Exchange of hydroxide, oxide or water for C₅H₈O₂, to give Hf(IV) with n × acetylacetonate, at a net charge of +2", "Exchange of hydroxide, oxide or water for C₅H₈O₂, to give Hf(IV) with 1 × acetylacetonate, at a net charge of q"], "method": {"solvent": "There are two models of the water, both inside a continuum. The fuller one gives each solute 12 explicit outer waters, beyond any that are bound to its centre. The other has no outer waters. The continuum has no hydrogen bonds, and hydrates small or highly charged ions too weakly, so without outer waters a reaction that neutralises charge is often too favourable by many powers of ten.", "structures": "The learned potential OrbMol-v2, with a cheap continuum and corrections from DFT, searched the number of bound waters, the donors, the protons' places, the shape and the conformation. The lowest forms were then relaxed in B3LYP-D4 by PySCF, in C-PCM water with SMD's radii, with def2-SVP on H to F, def2-TZVP on heavier atoms (less the main groups' f functions), and diffuse functions on N, chalcogens and halogens. They were ranked by their free energy in ωB97M-V, the main method, less 8 kJ/mol for each bound water, which is our estimate of its gain from outer waters. The lowest was given outer waters, as were any close second and any likely form with one or two more bound waters, which may last only among outer ones. The lowest of those was then taken, by that method and the potential's vibrations, or by DFT's own where those were in doubt. It's used in every method. The model with no outer waters uses the form from which that cluster was begun, which needn't be its own lowest. Except under its clusters, a species is described below as it is with no outer waters.", "outer_waters": "The learned potential searched about 250 arrangements of the outer waters on that form, and B3LYP-D4 relaxed the whole of the likeliest cluster in which the solute keeps its protons and ligands. Its vibrations are from one-sided differences of DFT's forces, less the potential's estimate of their anharmonic error. A solute X has the chemical potential of X(H₂O)₁₂, less that of (H₂O)₁₂ at a twelfth of the liquid's concentration. One minimum so stands for the liquid's many arrangements. Bound waters may come off as it relaxes, which leaves more than 12 outer ones, and those further ones are subtracted at water's own chemical potential. The solute's conformation isn't searched again among the waters, so it may keep an inner hydrogen bond that they would really open. A free ligand, or an ion with only water's ligands, usually has the mean of two or three independent searches. Any CCSD(T) value with outer waters is ωB97M-V's, plus what CCSD(T) changes in the reaction without them, in which each proton is for this counted as H₃O⁺ less H₂O. There is none if a species has another form among the waters.", "free_energies": "All methods share the terms for nuclear motion: a rigid rotor with B3LYP-D4's unscaled harmonic vibrations, from differences of its forces, with Grimme's free-rotor entropy for modes under about 100 cm⁻¹. Small imaginary wavenumbers, which waters' nearly free turns often give, count as real. The terms include the spin's multiplicity and the symmetry number, which for a complex and its clusters is that of its donors on the nearest ideal polyhedron, halved if it's chiral and its ligand isn't. A linear complex has the whole molecule's, if that is larger. Other forms, conformers and orbital degeneracy aren't counted. Solutes are at 1 mol/L, and water is the pure liquid.", "stand_ins": "So it searched again, with a closed-shell element standing in for the centre, for the outer waters of [Hf(OH)₂(H₂O)₆]²⁺, and for the outer waters of [Hf(C₅H₇O₂)(OH)(H₂O)₄]²⁺. DFT relaxed both results with the real element, and the second was taken if it was clearly lower or a new form.", "open_forms": "Where one of the free ligand's lowest forms was closed by a hydrogen bond from an acidic OH, its open conformers were searched too, and the lowest was also given outer waters, unless it lay far higher.", "energies": "Final energies are single points by PySCF, in the def2-TZVPD basis with density fitting, in SMD's continuum of water at 25 °C, with SMD18's radii for Br and I and at least 2 Å for each metal. Elements past Kr have def2's scalar-relativistic core potentials, and there is no other relativity, no spin–orbit coupling and no counterpoise correction. The second continuum is C-PCM, with 1.2 times the van der Waals radii (1.32 Å for H, and at least 2.4 Å for metals) and no surface tensions. The values in a vacuum are on the same structures. There most ions with two or more negative charges don't bind their last electrons, which only the basis holds in.", "water": "With outer waters, a water molecule's chemical potential is the step from (H₂O)₁₂ to (H₂O)₁₃, by the means of about 16 searches of each. Without them, it's that of one molecule in the continuum, at 55.34 mol/L.", "properties": "Charges, spins and Wiberg's bond orders are of ωB97M-V's orbitals in SMD, in intrinsic atomic orbitals that are built on the free atoms' Hartree–Fock orbitals. The frontier levels are that calculation's too, where the lowest empty one is often a diffuse state, and the dipole is about the centre of mass.", "tests": "Of 464 species that were searched again with twice the starts, 13 came out over 14 kJ/mol lower with outer waters, which is 2.5 powers of ten in a constant, and 13 as much higher. The largest fall was 25 kJ/mol. Of 925 searches of outer waters on ions that had several, 1 ended over 25 kJ/mol above their middle one, or the lower of two. Such a stray is left out, but wouldn't be noticed in a complex with a ligand, which nearly always has only one. In 189 reactions with no outer waters, ωB97M-V/def2-QZVPPD was 2.9 kJ/mol from the main method on average (4.2% of their free energies' mean size). In 189 reactions with no outer waters, ωB97M-V by Psi4 was 0.9 kJ/mol from the main method on average (1.3% of their free energies' mean size).", "runs": "The runs below include those on rival forms, whose warnings needn't apply to the forms that are used."}, "results": [{"model": "with 12 outer waters", "equation": "[Hf(OH)₂(H₂O)₆]²⁺ + C₅H₈O₂ ⇌ [Hf(C₅H₇O₂)(OH)(H₂O)₄]²⁺ + 3 H₂O", "known_error": "We found too few measured constants of this sort to check it. As a rough guide, this is the check of our binding constants. Against 553 binding constants that were measured, or follow from measured constants, ωB97M-V's values with 12 outer waters were 2.5 powers of ten off on average (50% of their mean size), with a mean error of +1.8.", "scatter": "Independent searches of one solute's outer waters scatter by about 6 kJ/mol, which here is a standard deviation of about 1.4 in the value.", "log₁₀ K of exchange": {"ωB97M-V": 8.2, "PBE0-D3(BJ)": 12.5, "r²SCAN-D4": 10.6}, "agreement": "The 3 methods agree in sign, and span 4.3, or 52% of ωB97M-V's value. They share the structures and the model of the water, whose errors aren't in that spread."}, {"model": "with no outer waters", "equation": "[Hf(OH)₂(H₂O)₆]²⁺ + C₅H₈O₂ ⇌ [Hf(C₅H₇O₂)(OH)(H₂O)₄]²⁺ + 3 H₂O", "known_error": "We found too few measured constants of this sort to check it. As a rough guide, this is the check of our binding constants. Against 553 binding constants that were measured, or follow from measured constants, ωB97M-V's values with no outer waters were 9.3 powers of ten off on average (185% of their mean size), with a mean error of +9.3.", "log₁₀ K of exchange": {"ωB97M-V": 8.5, "PBE0-D3(BJ)": 11.6, "r²SCAN-D4": 10.3, "LC-ωPBE-D3(BJ)": 9.0}, "agreement": "The 4 methods agree in sign, and span 3.1, or 36% of ωB97M-V's value. They share the structures and the model of the water, whose errors aren't in that spread.", "in_another_continuum": {"ωB97M-V in C-PCM": 9.7}}], "free_energy's_parts_kJ_per_mol": {"ωB97M-V energy in a vacuum": -86.3, "ωB97M-V SMD solvation": 85.3, "B3LYP-D4 nuclear motion, with spin and symmetry": -47.6, "total with no outer waters": -48.6, "ωB97M-V change to the model with outer waters": 2.0, "total with 12 outer waters": -46.5}, "species": [{"species": "[Hf(OH)₂(H₂O)₆]²⁺", "spin": "singlet", "coordination_number": 8, "shape": "dodecahedral", "bonds_to_the_centre": [{"donor": "OH", "B3LYP-D4_lengths_Å": [2.014, 2.015], "ωB97M-V_bond_orders": [0.83, 0.83]}, {"donor": "H₂O", "B3LYP-D4_lengths_Å": [2.299, 2.301, 2.313, 2.314, 2.368, 2.37], "ωB97M-V_bond_orders": [0.34, 0.34, 0.34, 0.34, 0.3, 0.3]}], "ωB97M-V_charges_e": {"Hf": 1.75, "H₂O, on average": 0.2, "OH, on average": -0.47}, "most_positive_proton": {"on": "O", "ωB97M-V_charge_e": 0.444, "B3LYP-D4_bond_length_Å": 0.971}, "ωB97M-V_levels_eV": {"highest filled": -10.858, "lowest empty": 0.367}, "ωB97M-V_dipole_D": 13.22, "ωB97M-V_SMD_solvation_energy_kJ_per_mol": -984.5, "B3LYP-D4_zero_point_energy_kJ_per_mol": 460.3, "symmetry_number": 1.0, "searched": {"relaxations by the learned potential": 264, "constitutions ranked by DFT": 10, "forms that DFT began to relax": 6}, "other_forms": [{"form": "[Hf(OH)₂(H₂O)₅]²⁺", "spin": "singlet", "shape": "pentagonal bipyramidal", "donors": {"H₂O": 5, "OH": 2}, "free_energy_above_it_with_no_outer_waters_kJ_per_mol": {"ωB97M-V": -10.1, "PBE0-D3(BJ)": -17.0, "r²SCAN-D4": -9.5, "LC-ωPBE-D3(BJ)": -16.7}}, {"form": "[Hf(OH)₂(H₂O)₄]²⁺", "spin": "singlet", "shape": "octahedral", "donors": {"OH": 2, "H₂O": 4}, "free_energy_above_it_with_no_outer_waters_kJ_per_mol": {"ωB97M-V": -8.2, "PBE0-D3(BJ)": -18.9, "r²SCAN-D4": -3.6, "LC-ωPBE-D3(BJ)": -21.2}}], "forms_compared_with_outer_waters": {"about": "Each is from its own search, and as DFT left it. Their free energies are by ωB97M-V and the learned potential's vibrations, and are unsure by about 10 kJ/mol. ", "forms": [{"form": "[Hf(OH)₂(H₂O)₆]²⁺", "spin": "singlet", "shape": "dodecahedral", "donors": {"H₂O": 6, "OH": 2}, "free_energy_kJ_per_mol": 0}, {"form": "[Hf(OH)₂(H₂O)₅]²⁺", "spin": "singlet", "shape": "capped trigonal prismatic", "donors": {"H₂O": 5, "OH": 2}, "free_energy_kJ_per_mol": 2}]}, "its_clusters_with_outer_waters": [{"hydrogen_bonds_given_to_the_outer_waters": 8, "hydrogen_bonds_taken_from_them": 2, "ωB97M-V_charge_on_them_e": 0.48, "B3LYP-D4_bonds_to_the_centre_Å": {"OH": [2.056, 2.064], "H₂O": [2.227, 2.276, 2.305, 2.316, 2.347, 2.364]}, "ωB97M-V_chemical_potential_less_that_with_no_outer_waters_kJ_per_mol": -42.9}, {"hydrogen_bonds_given_to_the_outer_waters": 10, "hydrogen_bonds_taken_from_them": 3, "ωB97M-V_charge_on_them_e": 0.54, "B3LYP-D4_bonds_to_the_centre_Å": {"OH": [2.065, 2.069], "H₂O": [2.242, 2.246, 2.3, 2.319, 2.34, 2.371]}, "ωB97M-V_chemical_potential_less_that_with_no_outer_waters_kJ_per_mol": -46.0}]}, {"species": "C₅H₈O₂", "spin": "singlet", "the_ligands'_movable_protons_are_on": {"C": 1}, "ωB97M-V_most_negative_donor's_charge_e": -0.54, "ωB97M-V_levels_eV": {"highest filled": -9.901, "lowest empty": 1.082}, "ωB97M-V_dipole_D": 7.4, "ωB97M-V_SMD_solvation_energy_kJ_per_mol": -44.2, "B3LYP-D4_zero_point_energy_kJ_per_mol": 316.0, "symmetry_number": 1, "searched": {"relaxations by the learned potential": 352, "constitutions ranked by DFT": 4, "forms that DFT began to relax": 10}, "other_forms": [{"form": "C₅H₈O₂", "spin": "singlet", "the_ligands'_movable_protons_are_on": {"carbonyl O": 1}, "conformation": "closed by a hydrogen bond from an acidic OH to another of its oxygens", "free_energy_above_it_with_no_outer_waters_kJ_per_mol": {"ωB97M-V": 3.9, "PBE0-D3(BJ)": -8.3, "r²SCAN-D4": -13.5, "LC-ωPBE-D3(BJ)": 9.0}}], "forms_compared_with_outer_waters": {"about": "Each is from its own search, and as DFT left it. Their free energies are by ωB97M-V and the learned potential's vibrations, and are unsure by about 10 kJ/mol. ", "forms": [{"form": "C₅H₈O₂", "spin": "singlet", "the_ligands'_movable_protons_are_on": {"C": 1}, "free_energy_kJ_per_mol": 0}, {"form": "C₅H₈O₂", "spin": "singlet", "the_ligands'_movable_protons_are_on": {"carbonyl O": 1}, "conformation": "closed by a hydrogen bond from an acidic OH to another of its oxygens", "free_energy_kJ_per_mol": 12}]}, "its_clusters_with_outer_waters": [{"hydrogen_bonds_given_to_the_outer_waters": 0, "hydrogen_bonds_taken_from_them": 3, "ωB97M-V_charge_on_them_e": -0.15, "ωB97M-V_chemical_potential_less_that_with_no_outer_waters_kJ_per_mol": 18.3}, {"hydrogen_bonds_given_to_the_outer_waters": 0, "hydrogen_bonds_taken_from_them": 4, "ωB97M-V_charge_on_them_e": -0.21, "ωB97M-V_chemical_potential_less_that_with_no_outer_waters_kJ_per_mol": 12.7}, {"hydrogen_bonds_given_to_the_outer_waters": 0, "hydrogen_bonds_taken_from_them": 4, "ωB97M-V_charge_on_them_e": -0.19, "ωB97M-V_chemical_potential_less_that_with_no_outer_waters_kJ_per_mol": 14.8}]}, {"species": "[Hf(C₅H₇O₂)(OH)(H₂O)₄]²⁺", "spin": "singlet", "coordination_number": 7, "shape": "pentagonal bipyramidal", "opposite_each_other": ["H₂O and OH"], "bonds_to_the_centre": [{"donor": "carbonyl O of C₅H₇O₂", "B3LYP-D4_lengths_Å": [2.115, 2.126], "ωB97M-V_bond_orders": [0.55, 0.53]}, {"donor": "OH", "B3LYP-D4_lengths_Å": [1.925], "ωB97M-V_bond_orders": [1.07]}, {"donor": "H₂O", "B3LYP-D4_lengths_Å": [2.26, 2.263, 2.268, 2.305], "ωB97M-V_bond_orders": [0.38, 0.34, 0.37, 0.34]}], "ωB97M-V_charges_e": {"Hf": 1.76, "C₅H₇O₂": -0.28, "H₂O, on average": 0.22, "OH": -0.34}, "most_positive_proton": {"on": "O", "ωB97M-V_charge_e": 0.451, "B3LYP-D4_bond_length_Å": 0.972}, "ωB97M-V_levels_eV": {"highest filled": -9.416, "lowest empty": 0.064}, "ωB97M-V_dipole_D": 12.67, "ωB97M-V_SMD_solvation_energy_kJ_per_mol": -851.0, "B3LYP-D4_zero_point_energy_kJ_per_mol": 583.1, "symmetry_number": 1, "searched": {"relaxations by the learned potential": 220, "constitutions ranked by DFT": 23, "forms that DFT began to relax": 9}, "other_forms": [{"form": "[Hf(C₅H₇O₂)(OH)(H₂O)₅]²⁺", "spin": "singlet", "shape": "dodecahedral", "donors": {"carbonyl O of C₅H₇O₂": 2, "H₂O": 5, "OH": 1}, "free_energy_above_it_with_no_outer_waters_kJ_per_mol": {"ωB97M-V": 11.7, "PBE0-D3(BJ)": 18.6, "r²SCAN-D4": 11.6, "LC-ωPBE-D3(BJ)": 18.1}}], "B3LYP-D4_harmonic_wavenumbers_cm⁻¹": "23 51 62 83 95 98 113 119 128 130 141 157 161 178 191 195 214 215 227 233 250 255 270 273 281 307 312 322 344 359 362 414 437 446 517 552 567 594 616 639 645 674 677 827 969 971 1026 1027 1036 1053 1204 1313 1343 1356 1364 1418 1418 1433 1437 1544 1561 1566 1568 1573 1588 3035 3035 3110 3110 3164 3165 3235 3729 3734 3738 3740 3813 3813 3817 3818 3903", "B3LYP-D4_atoms_Å": "Hf 0.000 0.000 0.000; C -3.967 -1.538 1.362; C -2.773 -0.638 1.430; O -1.870 -0.834 0.528; C -2.663 0.349 2.414; C -1.562 1.213 2.502; C -1.486 2.264 3.565; O -0.565 1.161 1.689; H -4.451 -1.421 0.378; H -3.633 -2.586 1.434; H -4.692 -1.325 2.157; H -3.467 0.455 3.140; H -2.365 2.255 4.220; H -0.574 2.105 4.164; H -1.389 3.253 3.087; O 1.813 1.068 0.824; O -0.538 1.353 -1.259; O -0.489 -1.712 -1.405; O 0.861 -1.659 1.276; O 1.785 -0.455 -1.386; H 1.708 1.455 1.710; H 2.716 0.713 0.760; H -0.706 1.968 -1.978; H -1.423 -1.977 -1.447; H -0.132 -1.727 -2.308; H 0.491 -2.557 1.246; H 1.815 -1.748 1.438; H 2.357 -1.209 -1.163; H 2.376 0.275 -1.634", "forms_compared_with_outer_waters": {"about": "Each is from its own search, and as DFT left it. Their free energies are by ωB97M-V and the learned potential's vibrations, and are unsure by about 10 kJ/mol. ", "forms": [{"form": "[Hf(C₅H₇O₂)(OH)(H₂O)₄]²⁺", "spin": "singlet", "shape": "capped trigonal prismatic", "donors": {"carbonyl O of C₅H₇O₂": 2, "H₂O": 4, "OH": 1}, "free_energy_kJ_per_mol": 0}, {"form": "[Hf(C₅H₇O₂)(OH)(H₂O)₅]²⁺", "spin": "singlet", "shape": "dodecahedral", "donors": {"carbonyl O of C₅H₇O₂": 2, "H₂O": 5, "OH": 1}, "free_energy_kJ_per_mol": 6}]}, "its_clusters_with_outer_waters": [{"hydrogen_bonds_given_to_the_outer_waters": 9, "hydrogen_bonds_taken_from_them": 1, "ωB97M-V_charge_on_them_e": 0.66, "B3LYP-D4_bonds_to_the_centre_Å": {"carbonyl O of C₅H₇O₂": [2.14, 2.144], "OH": [2.014], "H₂O": [2.188, 2.202, 2.244, 2.263]}, "ωB97M-V_chemical_potential_less_that_with_no_outer_waters_kJ_per_mol": -54.2}], "the_first_cluster's_B3LYP-D4_atoms_Å": "Hf 0.000 0.000 0.000; C -3.910 -1.533 1.594; C -2.727 -0.613 1.576; O -1.875 -0.813 0.634; C -2.582 0.399 2.534; C -1.485 1.272 2.546; C -1.390 2.372 3.561; O -0.519 1.194 1.703; H -4.438 -1.464 0.628; H -3.556 -2.572 1.694; H -4.605 -1.302 2.411; H -3.355 0.517 3.291; H -2.235 2.366 4.260; H -0.445 2.276 4.121; H -1.354 3.340 3.035; O 1.844 0.275 1.146; O -0.086 1.776 -0.946; O -1.027 -0.788 -1.781; O 0.514 -2.142 0.518; O 1.593 -0.419 -1.523; H 1.830 0.370 2.139; H 2.756 -0.012 0.879; H -0.106 1.830 -1.929; H -1.732 -1.481 -1.781; H -0.650 -0.762 -2.706; H 0.070 -2.844 -0.027; H 1.475 -2.389 0.523; H 1.774 -1.351 -1.806; H 2.407 0.131 -1.652; O -2.697 -2.843 -2.245; H -2.745 -2.743 -3.226; H -3.604 -2.973 -1.932; O 3.725 1.214 -1.692; H 4.143 1.447 -2.534; H 3.261 2.033 -1.362; O 2.213 3.223 -0.728; H 1.350 2.728 -0.720; H 2.404 3.416 0.202; O 2.073 -2.051 -4.758; H 2.814 -1.435 -4.867; H 2.186 -2.434 -3.857; O -0.282 -0.738 -4.320; H 0.564 -1.208 -4.528; H -1.011 -1.285 -4.686; O 1.901 0.491 3.797; H 2.338 -0.279 4.194; H 1.008 0.490 4.179; O 2.000 -3.042 -2.197; H 2.552 -3.168 -1.395; H 1.128 -3.434 -1.963; O 4.327 -0.417 0.373; H 4.341 0.182 -0.413; H 5.054 -0.138 0.950; O -2.501 -2.341 -4.953; H -3.244 -1.858 -5.349; H -2.365 -3.108 -5.532; O -0.448 -3.986 -1.199; H -0.548 -4.916 -0.945; H -1.311 -3.708 -1.589; O 3.133 -2.877 0.308; H 3.545 -3.527 0.897; H 3.691 -2.065 0.352; O -0.171 1.963 -3.729; H 0.649 2.330 -4.091; H -0.195 1.031 -4.046"}], "run_times": ["a search by a learned potential (OrbMol-v2, with a cheap continuum), with single points by B3LYP-D4 in C-PCM water in PySCF, 3 runs (3 to 23 atoms): 18 to 233 s each on 8 vCPUs (AMD EPYC).", "relaxation of the likeliest forms by B3LYP-D4 in C-PCM water, in PySCF (23 atoms): 755 s on 8 vCPUs (AMD EPYC).", "a search by a learned potential (OrbMol-v2, with a cheap continuum), with single points and forces by B3LYP-D4 in C-PCM water in PySCF, 2 runs (15 to 26 atoms): 188 to 287 s each on 8 vCPUs (AMD EPYC).", "relaxation of the likeliest forms by B3LYP-D4 in C-PCM water, in PySCF, 3 runs (3 to 15 atoms): 17 to 230 s each on 4 vCPUs (AMD EPYC).", "vibrations by B3LYP-D4 in C-PCM water, in PySCF, 3 runs (3 to 15 atoms): 5 to 261 s each on 4 vCPUs (AMD EPYC).", "def2-TZVPD single points in PySCF, in four functionals in SMD water, and in ωB97M-V also in C-PCM and a vacuum, 11 runs (3 to 23 atoms): 11 to 633 s each on 4 vCPUs (AMD EPYC, Intel Xeon).", "vibrations by B3LYP-D4 in C-PCM water, in PySCF, 5 runs (17 to 32 atoms): 295 to 2,005 s each on 16 vCPUs (AMD EPYC, Intel Xeon).", "a search of outer waters by a learned potential (OrbMol-v2, with a cheap continuum), 12 runs (51 to 68 atoms): 573 to 1,474 s each on 32 vCPUs (AMD EPYC, Intel Xeon).", "relaxation with outer waters by B3LYP-D4 in C-PCM water, in PySCF, 14 runs (51 to 59 atoms): 490 to 1,274 s each on 16 vCPUs (AMD EPYC, Intel Xeon).", "a search of outer waters by a learned potential (OrbMol-v2, with a cheap continuum), with a closed-shell stand-in for the centre, 6 runs (56 to 68 atoms): 1,150 to 3,014 s each on 32 vCPUs (AMD EPYC, Intel Xeon).", "def2-TZVPD single points in PySCF, in three functionals in SMD water, 8 runs (51 to 56 atoms): 824 to 1,495 s each on 16 vCPUs (AMD EPYC, Intel Xeon).", "def2-TZVPD single points in PySCF, in three functionals in SMD water, 4 runs (59 to 68 atoms): 909 to 1,474 s each on 32 vCPUs (AMD EPYC, Intel Xeon).", "vibrations with outer waters by B3LYP-D4 in C-PCM water, in PySCF, 16 runs (51 to 65 atoms): 1,155 to 3,628 s each on 32 vCPUs (AMD EPYC, Intel Xeon).", "a search by a learned potential (OrbMol-v2, with a cheap continuum), with single points and forces by B3LYP-D4 in C-PCM water in PySCF (35 atoms): 844 s on 16 vCPUs (AMD EPYC).", "relaxation of the likeliest forms by B3LYP-D4 in C-PCM water, in PySCF (32 atoms): 1,072 s on 16 vCPUs (AMD EPYC).", "def2-TZVPD single points in PySCF, in four functionals in SMD water, and in ωB97M-V also in C-PCM and a vacuum, 4 runs (29 to 32 atoms): 951 to 1,168 s each on 8 vCPUs (AMD EPYC, Intel Xeon).", "relaxation with outer waters by B3LYP-D4 in C-PCM water, in PySCF, 4 runs (65 to 68 atoms): 774 to 1,369 s each on 32 vCPUs (AMD EPYC, Intel Xeon)."]}